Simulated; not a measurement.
{"material": "amorphous Si₇₈B₂₂ oxynitride with 53% N", "family": "silicate glasses and oxynitrides", "design": {"base": "Si", "second": "B", "second_percent": 22, "third": null, "third_percent": 0, "fourth": null, "fourth_percent": 0, "nitrogen": 53}, "nominal_atomic_percent": {"B": 8.82, "N": 31.75, "O": 28.16, "Si": 31.27}, "method": "One cell of this glass, which learned potentials quenched from the melt and DFT then relaxed. One cell's values scatter about the glass's. Springs kept the hot anions from pairing. So fast a quench leaves more disorder than a real glass has, and the composition may really crystallise or unmix. VASP then calculated the cells in r²SCAN+rVV10 at one k-point, without spin. A cell counts as relaxed if no force is over 0.15 eV/Å. A learned potential proposes how the ions follow a strain or a field, and directions in which it slides are pinned. That can leave one cell's modulus a fifth too high. The moduli are Voigt's averages, an upper bound. Neighbours are counted within 1.32 times the cation's usual distance to its three nearest anions, and their means are over the cations. The mean bond length averages each kind of bond's median. The formation energy is from the elements' crystals and molecules, whose runs had their own cutoff and k-meshes, with no correction. The electrons' responses are plain r²SCAN's. The spectrum is of independent electrons on a finer mesh, with the empty bands raised by HSE06's shift. Tauc's line is fitted where α is 30,000 to 200,000 per cm, and no gap is given where it ends well below the cells' lowest transitions. The index is at 633 nm, from ε∞ in a finite field, with that spectrum's dispersion.", "check_against_measurements": {"summary": "Against measurements on dense films and bulk glasses of oxides and oxynitrides, this method's mean error, and its root-mean-square error in a change, were: density 1% low and 5% (45 cases); Young's modulus 18% low and 21% (29 cases); index 1% high and 3% (34 cases); dielectric constant κ 3% low and 37% (76 cases); Tauc gap 13% low and 23% (31 cases, and 1 with no value). Over amorphous materials of all sorts, they were 1% high and 2% for 50 bond lengths, and 1% high and 13% for 53 coordination numbers. No formation energy or thermal conductivity was compared.", "properties": {"density": {"bar": "met", "least_change_taken_as_resolved": "12%"}, "Young's modulus": {"bar": "missed, with an error in a change of 21% (23% among films), against a bar of 11% and 64% for predicting no change", "least_change_taken_as_resolved": "26%"}, "refractive index": {"bar": "missed, with an error in a change of 4.1% among films, against a bar of 3.5% and 19% for predicting no change", "least_change_taken_as_resolved": "7%"}, "dielectric constant κ": {"bar": "missed, with an error in a change of 37% (45% among films), against a bar of 15% and 90% for predicting no change", "least_change_taken_as_resolved": "57%"}, "Tauc gap": {"bar": "missed, with an error in a change of 23%, against a bar of 9% and 39% for predicting no change", "least_change_taken_as_resolved": "26%"}, "mean bond length": {"bar": "missed, with an error in a change of 2.7% among films, against a bar of 2% and 22% for predicting no change", "least_change_taken_as_resolved": "4%"}, "mean coordination number": {"bar": "missed, with an error in a change of 13% (15% among films), against a bar of 10% and 69% for predicting no change", "least_change_taken_as_resolved": "17%"}}}, "caution": "Some of these results are doubtful; see the notes after them.", "atoms_in_the_cell": {"B": 8, "N": 30, "O": 27, "Si": 30}, "density_g_per_cm3": 2.874, "youngs_modulus_gpa": 183.883, "mean_coordination": 3.763, "mean_bond_length_angstrom": 1.653, "formation_energy_ev_per_atom": -1.826, "bulk_modulus_gpa": 121.164, "shear_modulus_gpa": 73.727, "failures": [], "structure_from_the_learned_potential": {"cubic_cell_side_angstrom": 10.112, "positions_angstrom": {"B": [[9.694, 7.491, 6.565], [7.649, 0.457, 7.893], [5.163, 6.702, 5.59], [9.139, 9.504, 3.073], [3.662, 8.637, 5.334], [9.915, 9.123, 0.932], [6.973, 4.006, 9.679], [1.917, 8.928, 6.856]], "N": [[5.036, 0.402, 9.531], [1.272, 1.277, 9.451], [2.334, 9.218, 5.505], [0.589, 8.551, 9.963], [1.87, 5.183, 6.314], [9.311, 8.402, 2.059], [8.417, 2.789, 3.25], [2.712, 1.129, 3.879], [7.863, 0.082, 3.386], [4.957, 10.055, 2.244], [3.818, 7.266, 5.806], [9.831, 5.665, 9.728], [5.952, 4.084, 3.113], [6.65, 3.22, 5.938], [0.65, 3.454, 4.548], [7.855, 1.757, 8.123], [2.667, 9.56, 7.971], [0.046, 0.151, 3.805], [3.083, 3.915, 2.903], [8.726, 6.886, 7.477], [3.88, 3.219, 5.545], [9.314, 4.072, 7.062], [2.434, 3.899, 9.898], [8.183, 5.192, 4.547], [7.456, 9.309, 7.632], [7.598, 4.179, 0.854], [6.664, 1.744, 1.376], [1.424, 2.383, 1.95], [6.501, 7.157, 5.889], [1.018, 7.73, 6.851]], "O": [[8.882, 1.743, 5.672], [5.443, 1.528, 4.269], [7.463, 4.758, 8.64], [9.174, 7.7, 5.274], [5.007, 0.894, 6.732], [5.225, 5.462, 4.854], [7.067, 6.736, 0.797], [9.723, 0.386, 1.057], [7.258, 7.387, 3.317], [4.589, 9.267, 4.618], [1.576, 6.623, 4.212], [5.88, 3.222, 9.432], [1.581, 6.592, 1.496], [4.108, 2.33, 1.025], [4.7, 5.558, 0.073], [6.077, 7.116, 8.503], [1.698, 3.051, 7.257], [4.697, 7.988, 0.481], [2.807, 9.682, 0.614], [7.049, 9.164, 1.139], [9.791, 4.888, 2.287], [9.731, 3.044, 0.218], [3.95, 4.807, 7.866], [2.24, 8.705, 2.953], [2.342, 6.509, 9.191], [3.855, 6.387, 2.89], [3.572, 2.077, 8.328]], "Si": [[2.807, 3.216, 1.335], [6.653, 4.371, 4.682], [4.42, 4.89, 3.337], [5.443, 1.923, 0.177], [8.829, 1.313, 4.128], [4.406, 9.539, 0.719], [0.668, 3.972, 6.225], [1.796, 9.727, 9.469], [5.208, 2.221, 5.745], [1.691, 9.853, 4.021], [6.665, 0.254, 2.159], [0.412, 1.757, 0.74], [9.281, 4.502, 0.778], [7.824, 6.897, 4.76], [7.097, 3.174, 2.146], [2.128, 2.567, 8.806], [2.329, 7.068, 2.84], [5.687, 6.867, 10.037], [8.127, 2.707, 6.807], [9.364, 4.165, 3.686], [1.996, 2.711, 3.578], [4.322, 0.504, 3.704], [7.153, 7.734, 7.438], [3.362, 5.243, 9.312], [4.132, 0.574, 8.056], [8.916, 5.373, 8.22], [3.142, 4.1, 6.671], [7.687, 7.829, 1.815], [2.075, 6.765, 5.77], [1.006, 6.826, 10.09]]}}, "structure_relaxed_by_dft": {"cubic_cell_side_angstrom": 10.097, "positions_angstrom": {"B": [[9.668, 7.493, 6.563], [7.662, 0.458, 7.895], [5.15, 6.699, 5.594], [9.119, 9.478, 3.075], [3.668, 8.629, 5.341], [9.899, 9.104, 0.931], [6.963, 4.0, 9.661], [1.91, 8.916, 6.858]], "N": [[5.03, 0.389, 9.515], [1.256, 1.276, 9.43], [2.34, 9.208, 5.511], [0.58, 8.533, 9.937], [1.862, 5.174, 6.307], [9.298, 8.382, 2.056], [8.4, 2.785, 3.252], [2.715, 1.126, 3.875], [7.849, 0.079, 3.387], [4.945, 10.042, 2.234], [3.813, 7.26, 5.827], [9.824, 5.658, 9.713], [5.946, 4.079, 3.115], [6.638, 3.215, 5.944], [0.65, 3.448, 4.537], [7.86, 1.755, 8.129], [2.668, 9.539, 7.967], [0.044, 0.145, 3.809], [3.088, 3.916, 2.886], [8.703, 6.881, 7.469], [3.872, 3.215, 5.51], [9.299, 4.065, 7.052], [2.42, 3.899, 9.868], [8.172, 5.187, 4.548], [7.466, 9.299, 7.611], [7.581, 4.177, 0.852], [6.656, 1.737, 1.372], [1.427, 2.379, 1.943], [6.486, 7.158, 5.879], [1.008, 7.722, 6.842]], "O": [[8.872, 1.736, 5.673], [5.448, 1.522, 4.257], [7.446, 4.762, 8.622], [9.149, 7.695, 5.264], [5.002, 0.891, 6.719], [5.221, 5.46, 4.849], [7.056, 6.721, 0.782], [9.705, 0.386, 1.058], [7.233, 7.371, 3.303], [4.587, 9.239, 4.597], [1.577, 6.6, 4.201], [5.879, 3.203, 9.403], [1.586, 6.571, 1.486], [4.105, 2.337, 1.009], [4.697, 5.534, 0.08], [6.041, 7.127, 8.485], [1.701, 3.031, 7.228], [4.667, 7.96, 0.487], [2.791, 9.681, 0.622], [7.032, 9.145, 1.137], [9.767, 4.887, 2.29], [9.714, 3.047, 0.221], [3.954, 4.798, 7.839], [2.232, 8.692, 2.95], [2.352, 6.507, 9.163], [3.855, 6.39, 2.89], [3.568, 2.073, 8.319]], "Si": [[2.8, 3.219, 1.324], [6.645, 4.366, 4.684], [4.418, 4.889, 3.334], [5.436, 1.91, 0.168], [8.814, 1.308, 4.124], [4.39, 9.516, 0.72], [0.663, 3.96, 6.21], [1.785, 9.713, 9.456], [5.201, 2.216, 5.733], [1.693, 9.837, 4.027], [6.652, 0.249, 2.162], [0.407, 1.756, 0.742], [9.263, 4.505, 0.781], [7.803, 6.891, 4.749], [7.083, 3.169, 2.144], [2.116, 2.561, 8.786], [2.325, 7.059, 2.83], [5.671, 6.852, 10.021], [8.115, 2.702, 6.806], [9.348, 4.16, 3.688], [2.008, 2.709, 3.573], [4.321, 0.499, 3.695], [7.135, 7.726, 7.425], [3.361, 5.231, 9.289], [4.124, 0.566, 8.045], [8.904, 5.369, 8.209], [3.139, 4.091, 6.649], [7.681, 7.808, 1.806], [2.07, 6.758, 5.765], [1.01, 6.818, 10.066]]}}, "notes_on_the_results": {"known_limit": "Over the 6 cells of amorphous Si₇₈B₂₂ oxynitride with 53% N, 5 of the 51 B atoms have only two neighbours. The learned potential's fast quench often leaves such atoms, so boron's coordination here, and the properties that depend on it, needn't be a real glass's."}, "run_times": ["melt and quench on the learned potential PET-MAD-S 1.6 (with VASP's single points, to correct its pressure), 6 runs (95 to 97 atoms): 5,120 to 6,515 s each on 4 vCPUs (AMD EPYC, Intel Xeon).", "r²SCAN+rVV10 relaxation in VASP, 6 runs (95 to 97 atoms): 119 to 569 s each on 16 vCPUs (AMD EPYC, Intel Xeon).", "r²SCAN response to a field in VASP, 4 runs (95 to 97 atoms): 457 to 1,548 s each on 16 vCPUs (AMD EPYC, Intel Xeon).", "r²SCAN+rVV10 force constants in VASP, 4 runs (95 to 97 atoms): 287 to 808 s each on 16 vCPUs (AMD EPYC, Intel Xeon).", "r²SCAN+rVV10 elastic constants in VASP, 6 runs (95 to 97 atoms): 429 to 926 s each on 16 vCPUs (AMD EPYC, Intel Xeon).", "HSE06 levels in VASP, 4 runs (95 to 97 atoms): 57 to 156 s each on 16 vCPUs (AMD EPYC, Intel Xeon).", "r²SCAN optical spectrum in VASP, 4 runs (95 to 97 atoms): 458 to 1,074 s each on 16 vCPUs (AMD EPYC, Intel Xeon)."]}